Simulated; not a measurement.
{"formula": "Ba2Si5N8", "space_group": "Pmn2_1", "property": "large polarons", "method": {"name": "r²SCAN, by Fröhlich's model and Feynman's solution of it, from the band masses, the Born charges and the vibrations at Γ", "program": "dft", "known_error": "In our tests on six simple semiconductors and halides, the electrons' coupling lay within 20% of the value that follows from measurements in five (listed by Devreese, arXiv:cond-mat/0004497) and was half of it in CuCl (whose measured phonon we took from memory), and holes, edges of d or f bands and compounds of Pb, Bi or Po weren't tested."}, "notes": ["Masses are in electron masses, at the polar phonons' energy from each band edge, and α is the Fröhlich coupling. The model leaves out short-range forces, which can trap a carrier whatever its α.", "The remaining notes are on the crystal's structure and ground state.", "The gap in r²SCAN is typically 20 to 30% too narrow, by our tests."], "structure": {"cell": {"a": 5.784, "b": 6.968, "c": 9.387}, "sites": [["Ba", "2a", 0, 0.1201, 0], ["Ba", "2a", 0, 0.1442, 0.3676], ["Si", "2a", 0, 0.5804, 0.9072], ["Si", "2a", 0, 0.6001, 0.4712], ["Si", "2a", 0, 0.9475, 0.6903], ["Si", "4b", 0.2493, 0.6639, 0.1887], ["N", "2a", 0, 0.4235, 0.6031], ["N", "2a", 0, 0.5818, 0.0973], ["N", "2a", 0, 0.8014, 0.8386], ["N", "2a", 0, 0.8242, 0.5327], ["N", "4b", 0.2383, 0.0947, 0.6982], ["N", "4b", 0.2469, 0.554, 0.3611]], "relaxed_in": "r²SCAN", "starting_structure": "a calculated one from the Materials Project"}, "values": {"electron_frohlich_coupling": 2.77, "electron_polaron_binding_meV": 196, "electron_polaron_mass_m_e": null, "hole_frohlich_coupling": 3.77, "hole_polaron_binding_meV": 268, "hole_polaron_mass_m_e": null, "mean_longitudinal_polar_phonon_meV": 67}, "ground_state": {"method": "r²SCAN", "program": "dft", "energy_above_hull_meV_per_atom": 0, "magnetic_order": "none"}, "notes_on_the_results": {"notes": ["ε∞ is 4.61 and ε₀ is 11.5, and 1/ε∞ − 1/ε₀, as a mean over directions, is 0.130. The longitudinal polar modes that screen most lie between 19 and 140 meV. One mean stands for them only roughly.", "Electrons, at Γ: the conductivity mass is 1.3, and α uses ⟨√m⟩² = 2.0. Summed over the polar modes, α is 2.77, and with a mean phonon of 68 meV the length √(ħ/2mω) is 5.3 Å. That is only a few atomic spacings, so the model's values are rough, and the carrier may well trap itself and hop. The polaron is bound by 196 meV, and its mass is 2.8. With the band's anisotropy, the coupling adds to the polaron's mass, to first order, as α = 3.62 would in a round band. By direction and band, the masses run from about 0.63 to 4.8 or more, so one mass stands for them only roughly. The band is no ellipsoid, and by a rough estimate its warping could change the polaron's mass by over a fifth. So the polaron's mass counts as no value.", "Holes, at Γ: the conductivity mass is 2.2, and α uses ⟨√m⟩² = 3.6. Summed over the polar modes, α is 3.77, and with a mean phonon of 67 meV the length √(ħ/2mω) is 3.9 Å. The polaron is bound by 268 meV, and its mass is 8.2. With the band's anisotropy, the coupling adds to the polaron's mass, to first order, as α = 5.67 would in a round band. By direction and band, the masses run from about 0.88 to 20 or more, so one mass stands for them only roughly. The polaron's mass counts as no value, since at so strong a coupling it rises steeply with any error in α, and the carrier may trap itself. The conductivity mass and the polaron's mass are unsure, since they depend on how the band is interpolated and averaged between the calculated directions.", "Each band within 0.12 eV of an edge is calculated out to 0.4 Å⁻¹ from it, and interpolated smoothly between the calculated directions. The conductivity mass is from the carriers' mean squared speed in those bands, by Boltzmann's weights. Their kT is set to two fifths of the phonons' energy, so that a parabolic band's current would be carried at that energy.", "For the coupling and the range of masses, a band is taken as a parabola in each direction, which understates α and the polaron's mass where it flattens further out. Where it doesn't reach the phonons' energy, the parabola is fitted where it comes nearest to that, and is rough. In the coupling, a split-off band counts by its Boltzmann factor at 300 K, or is left out if it's over 0.04 eV away and flat in some direction. A polaron's mass is the conductivity mass times the factor that Feynman's whole solution gives for the ellipsoid that best fits its band."]}, "run_times": {"this_property": ["r²SCAN DFPT Γ-point phonons, permittivity and Born charges with their ground state (30 atoms, 24 k-points, further k-points of its own for the field's response): 82 s on 16 vCPUs (AMD EPYC).", "r²SCAN single point with band energies (30 atoms, 24 k-points, bands at 56 k-points): 20 s on 16 vCPUs (AMD EPYC).", "Together these used 27 vCPU-minutes."]}}